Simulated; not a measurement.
{"material": "amorphous Zn₃₈Ga₃₇In₂₅ oxide", "nominal_atomic_percent": {"Ga": 16.02, "In": 10.82, "O": 56.71, "Zn": 16.45}, "how_its_cells_were_made": "The learned potential PET-MAD-S 1.6 cooled 6 melts of about 98 atoms (starting temperature 2700 to 3700 K) at 60 to 80 K/ps, with its pressure corrected to DFT's, to 45% of their starting temperature, and then to 300 K in a few ps. VASP, in r²SCAN+rVV10 without spin, then relaxed each glass's atoms and volume at 0 K. Springs kept the hot anions from pairing. So fast a quench leaves more disorder than a real glass has, and the composition may really crystallise or unmix.", "cell": "Number 4 of 5. One cell's values scatter about the glass's.", "atoms_in_the_cell": {"Ga": 16, "In": 10, "O": 55, "Zn": 16}, "structure": {"method": "A learned potential's quench, last relaxed in r²SCAN+rVV10 by our DFT code.", "cubic_cell_side_angstrom": 10.693, "positions_angstrom": {"Ga": [[2.03, 6.8, 6.74], [8.73, 10.09, 6.81], [4.6, 5.58, 4.93], [9.81, 5.51, 1.79], [8.85, 9.16, 3.75], [9.89, 7.47, 8.39], [8.2, 2.5, 7.19], [3.3, 9.78, 1.11], [9.96, 8.58, 0.87], [0.72, 9.3, 6.16], [0.12, 2.38, 5.16], [2.88, 1.07, 5.06], [7.98, 1.2, 4.16], [3.92, 10.33, 8.76], [5.1, 7.61, 0.01], [3.08, 5.33, 9.57]], "In": [[6.08, 9.59, 2.68], [3.19, 8.5, 4.36], [4.6, 4.82, 1.89], [0.43, 0.31, 2.5], [8.66, 0.93, 10.04], [4.99, 7.45, 7.5], [2.0, 6.85, 1.41], [7.71, 3.43, 1.73], [0.2, 4.0, 9.82], [0.84, 10.19, 9.92]], "O": [[8.38, 5.05, 2.91], [3.74, 7.03, 5.77], [5.69, 4.72, 3.71], [2.28, 10.08, 5.45], [4.89, 9.53, 7.43], [3.0, 8.47, 2.33], [10.53, 1.92, 9.49], [10.67, 3.84, 4.13], [1.74, 2.12, 6.11], [6.81, 2.15, 3.07], [0.5, 6.2, 2.77], [1.07, 8.39, 0.32], [1.37, 7.71, 5.11], [2.16, 3.65, 8.78], [8.1, 0.83, 7.98], [10.01, 10.62, 0.7], [2.05, 1.39, 3.42], [2.15, 0.08, 8.5], [8.99, 7.03, 1.12], [1.48, 5.13, 6.18], [7.33, 3.8, 8.12], [10.01, 2.93, 6.82], [10.5, 10.62, 7.12], [4.7, 0.2, 1.7], [7.7, 2.81, 5.4], [2.0, 0.37, 0.93], [7.22, 2.31, 0.04], [6.12, 6.15, 6.28], [7.17, 10.18, 10.51], [3.88, 6.28, 0.43], [4.66, 1.17, 9.38], [10.06, 5.65, 8.62], [6.14, 7.35, 9.25], [3.2, 5.58, 3.4], [9.3, 5.98, 5.59], [9.56, 8.78, 9.66], [3.15, 6.63, 8.26], [7.68, 7.75, 3.89], [5.08, 9.25, 4.41], [3.97, 9.08, 10.23], [4.35, 4.06, 6.02], [9.9, 1.13, 4.11], [7.5, 10.66, 5.51], [5.93, 7.84, 1.61], [8.28, 8.31, 7.46], [9.71, 8.98, 5.35], [4.71, 4.4, 9.1], [0.77, 7.99, 7.56], [9.66, 3.97, 0.82], [6.48, 4.96, 0.91], [1.56, 5.31, 0.04], [7.93, 10.45, 2.85], [4.64, 1.38, 5.21], [3.86, 3.14, 0.96], [10.41, 9.0, 2.73]], "Zn": [[0.76, 1.5, 7.82], [5.58, 10.46, 5.85], [8.72, 4.36, 4.65], [2.67, 3.73, 6.89], [5.69, 2.92, 4.59], [3.23, 1.71, 1.95], [3.7, 2.73, 9.7], [10.31, 4.91, 6.86], [5.84, 0.85, 0.17], [10.4, 7.08, 4.41], [7.49, 8.76, 9.31], [7.73, 7.14, 5.78], [6.53, 4.07, 9.87], [5.73, 4.45, 7.33], [7.3, 6.61, 2.24], [1.52, 4.96, 4.08]]}}, "density": {"method": "The volume that VASP's r²SCAN+rVV10 gave after the learned potential's quench.", "known_error": "It was 4% from the measured density (root mean square) in 45 oxide glasses and dense films.", "g_per_cm3": 5.69}, "thermal_conductivity": {"method": "Calculated by the harmonic theory of Allen and Feldman, in r²SCAN+rVV10 without spin, by our plane-wave PAW DFT code. That relaxed the cell's atoms again at its volume, to 0.003 eV/Å, and found its force constants by perturbation theory, at 500 eV and Γ. They were interpolated to 4×4×4 wavevectors, with the long-ranged forces of the Born charges. A mode's diffusivity sums its couplings to the others by the heat flux, and we gave that sum's delta function a Gaussian's standard deviation of 1 meV, which is four spacings of the lower half of the modes. The modes have Bose–Einstein statistics, and the structure is frozen at every temperature. Anharmonicity, the long free paths of sound waves, any electrons' heat and a film's interfaces are left out.", "known_error": "It usually reads low, and it failed its check on films. For about 55 bulk oxide glasses at room temperature, it gave a median 0.8 of the measured value, and 0.65 to 1.1 for eight in ten. About a quarter of those were measured as diffusivities, which we multiplied by our own heat capacities. For 19 oxide and nitride films the median was 0.8 too, but that range was 0.5 to 1.6, and it predicted the changes between one laboratory's films no better than assuming none. In–Zn and In–Ga–Zn oxides read 0.45 to 0.75, and no oxide of Hf or Zr could be checked. Other temperatures are nearly unchecked, and the cold values can be much lower still, as Si₃N₄'s was at 100 K.", "cautions": ["Some of these results are doubtful; see the notes after them."], "at_300_k_w_per_m_k": 0.758, "along_x_y_and_z_at_300_k_w_per_m_k": [0.796, 0.712, 0.765], "by_temperature_w_per_m_k": {"100 K": 0.445, "150 K": 0.572, "200 K": 0.657, "250 K": 0.717, "300 K": 0.758, "400 K": 0.808, "500 K": 0.835, "600 K": 0.851}, "notes_on_the_results": {"cautions": ["In this cell, some interpolated modes away from Γ are imaginary, and are left out."]}}, "dielectric_response": {"method": "Perturbation theory in r²SCAN+rVV10 by our DFT code, on a shifted 2×2×2 mesh, with the ions' part from the harmonic modes at Γ. One soft mode can dominate that part in a cell.", "known_error": "These weren't themselves checked against measurements. In 356 oxide cells both constants were a median 2% above those of a method in VASP, whose static constant erred by about 25% against measured oxides. That one was 1.6 to 1.8 times too high for five of nine films with much La or Zr, and only 0.4 to 0.6 of the four highest measured constants, those of Nb₂O₅, SrTa₂O₆, LaLuO₃ and a bismuth borate.", "electronic_dielectric_constant": 3.99, "static_dielectric_constant": 14.4, "mean_born_charges_e": {"Ga": 2.85, "In": 3.17, "O": -2.03, "Zn": 2.13}}, "notes_on_the_results": {"remarks": ["One melt gave no relaxation. The relaxation stalled."]}, "run_times": ["r²SCAN+rVV10 relaxation, perturbation theory with a field and Allen–Feldman sums in our DFT code (97 atoms): 592 s on 16 vCPUs (AMD EPYC)."]}